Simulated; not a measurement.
{"formula": "Cs3Y2Br9", "space_group": "R-3c", "property": "surface energy and band edges", "of": {"face": "(1 0 -1 1)", "termination": "Br (out of CsBr2), with Br at 1.67 Å, CsBr (out of CsBr2) at 1.79 Å and Y at 2.38 Å beneath it as cut"}, "method": {"name": "r²SCAN+rVV10 on a slab, with HSE06 for the band edges that are marked so", "program": "dft", "known_error": "In our tests on ten faces, ionisation energies were on average 0.4 eV off in HSE06 and 0.8 in r²SCAN, and up to 1.1 and 1.7 too low (MgO), and seven faces' affinities 0.3 and 0.4 eV off on average, and up to 0.9 and 1.2; the surface energy is untested."}, "notes": ["The cut isn't flat, but goes round some atoms.", "The cut breaks 17.8 Cs–Br (3.82 to 3.96 Å) bonds per nm², for the two new faces together.", "The slab is bare and stoichiometric. A learned potential (PET-OMat) chose its cut and starting positions, from which r²SCAN+rVV10 relaxed it, with its middle held. A reconstruction may have been missed.", "The remaining notes are on the crystal's structure and ground state.", "The gap of a halide in r²SCAN+rVV10 is typically 25 to 35% too narrow, by our tests."], "structure": {"cell": {"a": 13.521, "c": 19.125}, "sites": [["Cs", "18e", 0.3379, 0, 0.25], ["Y", "12c", 0, 0, 0.149], ["Br", "18e", 0.8408, 0, 0.25], ["Br", "36f", 0.0064, 0.1805, 0.4157]], "relaxed_in": "r²SCAN+rVV10", "starting_structure": "a measured one from the Crystallography Open Database", "slab": {"atoms": 84, "thickness_A": 30.0, "surface_cell": {"a": 10.08, "b": 10.08, "gamma": 95.7}}}, "values": {"surface_energy_J_per_m2": 0.21, "ionisation_energy_eV": 7.23, "electron_affinity_eV": 2.88, "ionisation_energy_hse06_eV": 7.7, "electron_affinity_hse06_eV": 2.61, "gap_at_face_eV": 4.35, "tensile_surface_stress_averaged_over_directions_N_per_m": 0.1, "outer_atoms_move_out_from_slab_middle_A": {"Br": -0.03}}, "ground_state": {"method": "r²SCAN+rVV10", "program": "dft", "energy_above_hull_meV_per_atom": 0, "magnetic_order": "none"}, "run_times": {"this_property": ["The learned potential PET-OMat, first guess at the structure, which DFT may not use (28 atoms): 8 s on 4 vCPUs (AMD EPYC).", "The learned potential PET-OMat, screening and relaxations of candidate slabs, 3 runs (at most 128 atoms): from 97 s (1 face) to 8.9 min (13 faces) on 16 vCPUs, summing to 12 min.", "r²SCAN+rVV10 relaxation in a fixed cell, 6 runs (4 k-points, cell with vacuum): from 42 s (56 atoms, 5 steps) to 71 s (84 atoms, 4 steps) on 16 vCPUs (AMD EPYC), summing to 6.3 min.", "r²SCAN+rVV10 single point, 9 runs (cell with vacuum): from 16 s (56 atoms, 2 k-points) to 57 s (84 atoms, 4 k-points) on 16 vCPUs (AMD EPYC), summing to 4.9 min.", "r²SCAN+rVV10 single point, 3 runs (28 atoms): from 23 s (12 k-points) to 32 s (16 k-points) on 4 vCPUs (AMD EPYC), summing to 84 s.", "r²SCAN+rVV10 single point with band energies, 3 runs (84 atoms, 4 k-points, cell with vacuum): from 1.7 min to 1.9 min (both of those: bands at 14 k-points) on 16 vCPUs (AMD EPYC), summing to 5.4 min.", "r²SCAN+rVV10 single point with band energies, 2 runs (28 atoms, bands at 1 k-point): 14 s (9 k-points) and 16 s (2×2×2 k-mesh) on 4 vCPUs (AMD EPYC).", "HSE06 single point (28 atoms, 9 k-points): 18 s on 32 vCPUs (AMD EPYC).", "HSE06 single point, 3 runs (56 atoms, cell with vacuum): from 1.7 min (2 k-points) to 3.0 min (4 k-points) on 16 vCPUs (AMD EPYC), summing to 6.4 min.", "Together these used 9.7 vCPU-hours.", "These runs were for 3 cuts of its faces together."]}}